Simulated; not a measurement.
{"formula": "Cs2RbEuCl6", "space_group": "R-3m", "property": "magnetic ground state among collinear orders", "method": {"name": "r²SCAN+rVV10", "program": "dft", "known_error": "On compounds whose moments are Eu's in our tests, it told rightly whether a magnet has a net moment or is an antiferromagnet in 40 of 65, gave a net moment to 25 of the 51 antiferromagnets, and gave moments to all 6 that have no magnetic order. Its competing phases and elements may have used any of our builds. Put on one zero, their energies agreed within 0.13 meV per atom in nine of ten, but about one magnetic run in fifty ended in another state."}, "notes": ["The moments are spins alone, and a site's is that within a sphere whose radius is about 0.4 of its atom's shortest bond.", "r²SCAN puts Eu's filled 4f levels too high, which narrows the gap of a compound of divalent Eu or closes it, and its volume can be 5% too small. It also binds trivalent Eu too weakly, by about 0.6 eV for each Eu atom beyond its usual error, in our test against measurement.", "Beside the open 4f shell of trivalent Ce, Eu or Yb, the gap in r²SCAN+rVV10 usually opens at the 4f levels, and was 4 to 8 times too narrow in our tests on five oxides."], "caution": "Some of these results are doubtful; see the notes after them.", "values": {"magnetic_order": "ferromagnetic", "kind_of_order_is_decided_in_this_method": false, "net_moment_μB_per_formula_unit": 6.0, "magnetisation_T": 0.18, "site_moments_μB": {"Eu": 6.1, "Cl": -0.03}}, "structure": {"cell": {"a": 7.721, "c": 22.158}, "sites": [["Cs", "6c", 0, 0, 0.224], ["Rb", "3a", 0, 0, 0], ["Eu", "3b", 0, 0, 0.5], ["Cl", "18h", 0.1658, 0.8342, 0.5674]], "relaxed_in": "r²SCAN+rVV10", "starting_structure": "a calculated one from the Alexandria database"}, "ground_state": {"method": "r²SCAN+rVV10", "program": "dft", "energy_above_hull_meV_per_atom": 44}, "notes_on_the_results": {"notes": ["The crystal's relaxation moved far from the starting structure.", "The crystal's relaxation began in space group Fm-3m with 10 atoms in the primitive cell, and didn't keep that symmetry.", "Its Eu has a moment of about 6 μB, which marks it as trivalent, or nearly so. The real trivalent ion has no moment in its ground state, since its orbital moment, which is left out here, cancels its spin. r²SCAN+rVV10 also puts its one empty majority-spin 4f level at or just above the Fermi level, which closes any real gap or makes it far too narrow.", "The magnetic order is undecided, since the lowest states are too close to rank with confidence. One of them has opposed spins and no net moment, and the values are for another. The spins lie 7.7 Å or more apart and hardly couple, so they would be paramagnetic at all but the lowest temperatures.", "This is the lowest state found from 11 collinear starts. With the two compared states relaxed and with the full k-points, the best other state, in which the share of Eu–Eu pairs that are opposed is 2/3 at 7.72 Å and 2/3 at 8.63 Å, lies within 0.1 meV per Eu of it.", "The starting structure's symmetry leaves electrons in a partly filled degenerate level, so strains that split it were tried too, and led to this state.", "Parallel spins gain 359 meV per Eu on leaving the crystal's symmetry, under which the electrons share a degenerate level's orbitals equally. That comes from filling some of those orbitals rather than others, together with the distortion, and mostly from the filling if the atoms hardly move.", "Spin–orbit coupling, which the search of orders leaves out, splits an f shell's levels by itself, so the real crystal may gain nothing by distorting."]}}